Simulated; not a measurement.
{"formula": "MnCo4Ga3", "space_group": "R-3m", "property": "relaxed structure and formation energy", "method": {"name": "r²SCAN", "program": "dft", "known_error": "On magnetic metals in our tests, it missed measured formation enthalpies by 0.08 eV per atom and volumes by 2% on average. Its competing phases and elements may have used one too. Put on one zero, their energies agreed within 0.13 meV per atom in nine of ten, but about one magnetic run in fifty ended in another state."}, "notes": ["A learned potential took the relaxation's first steps, and DFT finished it. No distortion of lower symmetry was looked for, except any that an order of spins or orbitals brings, so the crystal may be unstable against one.", "The hull is built from a list of measured and predicted phases of these elements, in the same method. Most of those were relaxed by a learned potential and then loosely by DFT, which in a few left the potential's cell as it was.", "In our tests the cohesive energies of 22 transition metals missed by 0.4 eV per atom on average, and a compound carries its elements' errors in proportion.", "The states at the Fermi level are averaged over about 0.1 eV.", "A label such as Co1 counts that element's sites, in the structure's order.", "The formation energy is relative to antiferromagnetic δ-Mn (lower in r²SCAN than its usual form), ferromagnetic fcc Co (lower in r²SCAN than its usual form) and α-Ga.", "r²SCAN puts the magnetic metals Cr, Fe and Co too low in energy beside many of their compounds, so one that has been made can seem unstable, most of all where that element is among its competing phases. In our tests, the formation energies of CoSb, Co₂P, Zr₂Co, HfCo₂, FeGe, FeSi and Cr₃Si lay about 0.1 to 0.2 eV per atom above measured ones, but those of Pt's alloys with Cr or Fe (CrPt₃, FePt, FePt₃ and Fe₃Pt) lay about as far below.", "r²SCAN can give a metal moments that are too large, or that the real one lacks, and can choose the wrong order."], "values": {"formation_energy_eV_per_atom": -0.213, "energy_above_hull_meV_per_atom": 0, "cohesive_energy_eV_per_atom": 4.04, "band_gap_eV": 0.0, "states_at_fermi_level_per_eV_per_atom": 0.44, "unenhanced_sommerfeld_coefficient_mJ_per_K2_per_mol_of_atoms": 1.05, "density_g_per_cm3": 8.84, "volume_Å3_per_atom": 11.74, "magnetic_order": "antiferromagnetic", "kind_of_order_is_decided_in_this_method": true, "net_moment_μB_per_formula_unit": 0.0, "dimensions_of_bonding": 3, "is_polar": false, "nearest_neighbours_Å": {"Co–Ga": 2.42, "Mn–Co": 2.49}, "neighbours": {"Mn": "8 Co (6 at 2.49 and 2 at 2.52 Å) and 6 Ga at 2.81 Å", "Co1": "7 Ga (3 at 2.47 and 4 at 2.53 Å), 1 Mn at 2.52 Å and 6 Co (3 at 2.81 and 3 at 2.87 Å)", "Co2": "5 Ga (1 at 2.42 and 4 at 2.44 Å), 3 Mn at 2.49 Å and 6 Co (3 at 2.87 and 3 at 2.91 Å)", "Ga1": "8 Co (2 at 2.44 and 6 at 2.47 Å) [cube]", "Ga2": "8 Co (1 at 2.42, 3 at 2.44 and 4 at 2.53 Å) and 3 Mn at 2.81 Å"}, "shortest_distances_of_other_pairs_Å": {"Ga–Ga": 2.92}, "lowest_mixture_of_other_formulas": [{"formula": "MnCo3Ga2", "space_group": "P-3m1", "share_of_atoms": 0.75, "formation_energy_eV_per_atom": -0.219, "structure_is_by_analogy": true}, {"formula": "CoGa", "space_group": "Pm-3m", "share_of_atoms": 0.25, "formation_energy_eV_per_atom": -0.189, "structure_is_from": "the Materials Project"}], "energy_above_that_mixture_meV_per_atom": -1}, "structure": {"cell": {"a": 4.051, "c": 19.818}, "sites": [["Mn", "3a", 0, 0, 0], ["Co", "6c", 0, 0, 0.1273], ["Co", "6c", 0, 0, 0.3771], ["Ga", "3b", 0, 0, 0.5], ["Ga", "6c", 0, 0, 0.2548]], "relaxed_in": "r²SCAN", "before_relaxation": {"source": "a guess, made by putting other elements into another crystal's structure, and relaxing or resizing it with learned potentials", "space_group": "R-3m", "cell": {"a": 4.027, "c": 19.77}, "sites": [["Mn", "3a", 0, 0, 0], ["Co", "6c", 0, 0, 0.1267], ["Co", "6c", 0, 0, 0.377], ["Ga", "3b", 0, 0, 0.5], ["Ga", "6c", 0, 0, 0.2535]]}}, "notes_on_the_results": {"notes": ["Another structure of this formula, one from Alexandria in space group Pmmm, lies 8 meV per atom above the crystal.", "The relaxed crystal is itself among the listed phases, one built by analogy with a form of NbCo₄Ga₃."]}, "run_times": {"relaxation_and_ground_state": ["The learned potential PET-OMat, first guess at the structure, which DFT may not use (8 atoms): 7 s on 4 vCPUs (Intel Xeon).", "r²SCAN single point, 4 runs (spin-polarised): from 9 s (8 atoms, 108 k-points) to 26 s (8 atoms, 864 k-points) on 4 vCPUs, summing to 62 s.", "r²SCAN single point, 3 runs (16 atoms, spin-polarised): from 9 s (196 k-points, light settings) to 16 s (432 k-points) on 16 vCPUs (AMD EPYC), summing to 36 s.", "r²SCAN relaxation, 2 runs (spin-polarised): 13 s (8 atoms, 500 k-points, 6 steps) and 13 s (16 atoms, 256 k-points, 5 steps) on 16 vCPUs (AMD EPYC).", "r²SCAN single point, 10 runs (spin-polarised, light settings): from 49 s to 3.3 min (both of those: 8 atoms, 392 k-points) on 4 vCPUs, summing to 23 min.", "r²SCAN single point, 8 runs (16 atoms, 196 k-points, spin-polarised, light settings): 78 s to 4.4 min each on 16 vCPUs (AMD EPYC), summing to 28 min.", "r²SCAN single point, with its SCF unconverged (16 atoms, 196 k-points, spin-polarised, light settings): 3.3 min on 4 vCPUs (AMD EPYC).", "r²SCAN single point with band energies (16 atoms, 432 k-points, bands at 111 k-points, spin-polarised): 28 s on 16 vCPUs (AMD EPYC).", "Together these used 9.7 vCPU-hours."]}}